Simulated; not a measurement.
{"formula": "BaCa2Au6", "space_group": "Immm", "property": "orbital make-up of the electronic states", "method": {"name": "r²SCAN, with Löwdin's projections of the states", "program": "our DFT code", "known_error": "In our tests on 61 crystals, our DFT code and VASP agreed within 0.05 eV on a centre and 1 point on a share nine times in ten, but another choice of orbitals often changes a share by 10 to 60% of itself, and typically moves a centre by 0.1 eV, or by 0.3 for an early metal's d and 0.7 for a metal's p."}, "notes": ["Our DFT code projects the states on free atoms' orbitals, made orthogonal by Löwdin's method, and our own script averages over energy, so counts and shares are approximate.", "A shell's centre is the mean energy of the middle 80% of its filled states, over all its element's atoms, and its marks are the means around their 10% and 90% points. Its count includes its share of the bonds, so a formally empty shell has one too.", "Energies are from the Fermi level, and states are counted down to −12 eV, or −17 for Ba 5p. A shell may have gaps between its marks, so its centre is a mean and needn't be a level. Weight in a distant band can pull a mark far out, and the centre too.", "Densities of states are of both spins, and are converged to about 5%, except beside narrow peaks and in dips. Those at the Fermi level are averaged over about 0.1 eV, so beside a steep edge they take in its tail.", "The empty d shells of Ba and Ca are projected on for the shares, and not for the counts.", "The d shells of Ba and Ca are wide enough to take in part of the neighbours' states, so their weight at the Fermi level can be too high.", "These states are calculated without spin–orbit coupling, which would split Au 5d and Ba 5p."], "caution": "Some of these results are doubtful; see the notes after them.", "values": {"filled_shells": {"Ba 5p": {"electrons_per_atom": 6.0, "centre_eV": -13.8, "lower_mark_eV": -14.1, "upper_mark_eV": -13.4}, "Au 5d": {"electrons_per_atom": 9.8, "centre_eV": -4.34, "lower_mark_eV": -5.6, "upper_mark_eV": -3.0}}, "states_at_the_fermi_level_per_eV_per_atom": 0.25, "mean_states_per_eV_per_atom_in_ranges_from_the_fermi_level": {"−1.5 to 0 eV": 0.24, "−0.3 to 0 eV": 0.27, "0 to 0.3 eV": 0.29, "0 to 1.5 eV": 0.48}, "shares_at_the_fermi_level_percent": {"Ca 3d": 19, "Ba 5d": 15, "Au 5d": 8, "the rest": 58}, "states_at_the_fermi_level_per_eV_per_atom_of_its_element": {"Ba 5d": 0.33, "Ca 3d": 0.21, "Au 5d": 0.031}}, "structure": {"cell": {"a": 3.93, "b": 7.936, "c": 14.305}, "sites": [["Ba", "2a", 0, 0, 0], ["Ca", "4j", 0.5, 0, 0.3592], ["Au", "4h", 0, 0.1733, 0.5], ["Au", "8l", 0, 0.3007, 0.3193]], "relaxed_in": "r²SCAN", "starting_structure": "a calculated one from the Alexandria database"}, "ground_state": {"method": "r²SCAN", "program": "our DFT code", "energy_above_hull_meV_per_atom": 73, "magnetic_order": "none"}, "notes_on_the_results": {"notes": ["Within 1.5 eV of the Fermi level the density of states, per eV and atom and averaged over about 0.1 eV, is highest (0.68) at +1.30 eV. Within 1.5 eV of the Fermi level it is lowest (0.20) at −0.95 eV.", "The rest of the states lies in shells that aren't named, such as most elements' outer s, or in no orbital, as between the atoms. At the Fermi level it is so large that the named shells are a poor description. Most metals' empty p shells aren't projected on, so their neighbours' counts and shares take in part of that weight."]}, "run_times": {"this_property": ["Our DFT code, r²SCAN single point with density of states, 2 runs (9 atoms, 9×9×9 k-mesh, 17×17×17 k-mesh for the density of states): 59 to 63 s each on 16 vCPUs (AMD EPYC).", "Of these, the runs added for the analysis of the shells (methods run: r²SCAN) used 17 vCPU-minutes.", "Of these, the runs added for the analysis of the Fermi level (methods run: r²SCAN) used 16 vCPU-minutes.", "A calculation may also rest on runs that weren't added for it."]}}